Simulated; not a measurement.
{"material": "amorphous SiO₂/largely crystalline HfO₂ with an oxide layer of 75% Ti and 25% Hg", "family": "dipole layers between amorphous silica and largely crystalline hafnia", "design": {"dopant": "Ti", "codopant": "Hg", "share": 25}, "added_cations_1e14_per_cm2": {"Hg": 1.81, "Ti": 5.44}, "method": "Learned potentials made this structure. NEP89 quenched the two films, and PET-MAD relaxed them, and then, with every mass set to 25 u, melted the middle of the stack at 5000 K, held it at 3200 K for 4.5 ps, cooled it to 1400 K in 9 ps and then to 100 K, and relaxed it. r²SCAN at 500 eV (PAW, Γ point, dipole correction) then relaxed it for up to 12 steps, towards 0.12 eV/Å. Atoms tagged 0 stayed where the potentials put them, and those tagged 2 moved as one body. The undoped stacks' and crystalline oxides' values were calculated beforehand in the DFT code, with the same PAW files. A threshold shift is the vacuum step of a blank, which is the same stack with a layer of HfO₂, less this stack's.", "check_against_measurements": "This method missed its check: for six elements, differences between mean shifts were 0.32 V off, where 0.25 was allowed and predicting no change gives 0.44. That supports a large change's direction, and not its size. The other quantities are unchecked. No measured shift was compared for Hg. Measured with Ti alone, in other stacks: about +0.25 V for 1 nm of its oxide (Maeng et al., Applied Physics Letters 96, 082905, 2010).", "limits": "There is no silicon channel, gate metal or fixed charge, and the layer was put at the interface by hand. The potentials have no explicit long-range electrostatics. PET-MAD's energies favour large dipoles more than r²SCAN's do, so it probably exaggerates differences between layers. The slab's free faces can set its gap. The melt's height is fixed by an assumed volume for each oxide, which the added thickness mostly repeats.", "note": "This is one small glass. Its step scatters from glass to glass by 0.6 to 1.2 V, depending on the layer, so only the mean of many is a prediction. A state's shares are as the DFT code divides it among the atoms, and another division would give other shares.", "zero_of_the_shifts": "The blank only adds HfO₂ to HfO₂, which should shift nothing, yet its vacuum step lies 0.26 ± 0.05 V from that of the stack with no layer, for an unknown cause. So the zero of these shifts is unsure by about that much, and those from the blank were mostly more negative than the measured ones.", "threshold_shift_of_all_cells_V": {"mean": -0.39, "standard_error": 0.068, "cells": 112, "mean_from_the_stack_with_no_layer": -0.12}, "r2SCAN": {"vacuum_step_hafnia_less_silica_eV": 0.519, "slab_gap_eV": 1.228, "highest_filled_state_shares": {"O": 0.95, "Si": 0.0, "Hf": 0.05, "Ti": 0.0, "Hg": 0.0}, "lowest_empty_state_shares": {"O": 0.4, "Si": 0.01, "Hf": 0.0, "Ti": 0.13, "Hg": 0.45}, "threshold_shift_V": -1.914, "largest_force_left_eV_per_angstrom": 0.598, "dopants": {"Hg": {"effective_coordination_number": 2.31, "oxygen_bond_angstrom": 2.049, "share_of_its_oxygens_on_Si": 0.4, "share_of_its_oxygens_on_Hf": 0.4}, "Ti": {"effective_coordination_number": 4.22, "oxygen_bond_angstrom": 1.842, "share_of_its_oxygens_on_Si": 0.26, "share_of_its_oxygens_on_Hf": 0.61}}, "Si_O_Si_bridges": 42, "oxygens_on_one_Si": 12, "O_O_bonds": 0}, "structure_from_the_learned_potentials": {"cell_angstrom": [10.5, 10.5, 29.0], "elements": "O O Si O Si O O O O O Si Si O O O O O O O Si O O Si O O O O O Si O O O O Si O Si O Si O O Si O O O Si O O O Si O Si Si Si Si Si O O O O O O O O O Si Si Si Si O Si O Si O O O Hf O O O O O O O Hf Hf O O O O O Hf Hf O O O O O O Hf Hf O O Hf O Hf O O Hf Hf O Hf Hf O O Hf O Hf O O Hf O O O O O O Hf O Hf O O Hf O O O Hf O Hf Hf O O Hf Hf O O Ti O O O Ti Ti O Ti O Ti O O O O O Hg O Ti O O Hg", "tags": "1110110010000111110001001100101010111010100110110100000000110000011111112122121211122221112122111121111112211221122212222121222211221112112221121111111111111111111111", "positions_angstrom": [[2.019, 3.561, 11.905], [10.151, 4.702, 9.46], [1.3, 0.675, 9.313], [2.556, 7.418, 8.715], [2.102, 1.923, 11.977], [9.044, 5.985, 14.505], [2.048, 0.667, 7.888], [3.734, 3.728, 5.955], [1.308, 9.622, 9.829], [0.396, 8.59, 7.671], [4.088, 7.032, 8.365], [5.14, 9.681, 6.836], [4.251, 5.845, 7.278], [2.003, 7.769, 13.653], [5.735, 10.286, 12.441], [4.374, 3.811, 10.926], [0.145, 7.276, 9.813], [9.057, 3.495, 13.032], [7.866, 5.01, 7.566], [4.957, 4.532, 6.639], [5.914, 10.472, 8.038], [10.342, 1.36, 9.062], [1.022, 4.642, 8.528], [4.654, 8.32, 7.575], [8.244, 10.437, 9.336], [6.0, 9.187, 10.049], [7.579, 8.41, 7.866], [7.849, 2.363, 8.305], [8.15, 2.308, 12.414], [9.134, 9.117, 5.794], [0.716, 1.361, 12.589], [1.551, 3.405, 7.617], [6.914, 3.997, 9.961], [1.189, 8.236, 9.019], [7.567, 4.3, 15.959], [9.662, 6.07, 10.29], [6.518, 7.748, 11.882], [7.139, 3.821, 8.385], [3.033, 5.995, 11.873], [9.204, 5.132, 5.423], [2.935, 4.603, 11.065], [6.347, 9.361, 5.76], [3.873, 10.435, 6.163], [2.266, 4.858, 9.584], [5.502, 8.979, 11.575], [7.524, 7.031, 5.679], [6.207, 5.375, 11.841], [2.159, 1.48, 10.405], [2.306, 0.413, 6.305], [3.943, 8.476, 11.759], [7.704, 5.474, 6.017], [7.001, 9.549, 8.861], [0.225, 5.644, 5.81], [2.143, 3.384, 6.075], [7.676, 8.526, 6.241], [5.615, 3.677, 7.856], [6.231, 4.824, 5.611], [2.024, 1.841, 5.571], [5.227, 6.64, 9.609], [8.604, 1.992, 10.891], [0.423, 7.21, 5.354], [0.58, 5.734, 7.404], [1.295, 9.807, 5.639], [1.266, 4.502, 5.246], [0.193, 8.676, 6.079], [6.509, 6.557, 10.766], [5.956, 3.9, 11.271], [8.752, 1.472, 9.384], [8.052, 6.456, 10.142], [7.961, 5.883, 15.67], [5.118, 1.778, 15.371], [3.313, 7.337, 12.807], [9.154, 6.875, 21.92], [7.734, 0.649, 20.096], [7.405, 9.628, 23.693], [5.657, 8.339, 23.313], [4.0, 0.373, 20.087], [2.159, 4.355, 21.73], [10.197, 4.396, 17.254], [3.909, 1.945, 23.752], [2.272, 2.507, 17.887], [1.737, 10.422, 16.856], [6.22, 9.718, 15.104], [9.161, 3.097, 23.318], [0.406, 0.511, 22.219], [5.663, 4.347, 21.733], [0.41, 1.945, 23.747], [3.325, 1.426, 12.888], [0.643, 5.679, 19.984], [10.472, 0.373, 20.051], [9.155, 8.34, 23.312], [9.34, 2.16, 19.872], [3.902, 9.63, 23.687], [7.406, 7.188, 23.74], [0.567, 2.987, 20.055], [0.278, 1.988, 15.412], [7.161, 5.66, 20.046], [7.157, 8.535, 19.914], [7.406, 5.756, 22.213], [5.168, 7.994, 15.496], [8.526, 9.77, 17.651], [8.076, 3.402, 18.799], [5.345, 9.405, 19.52], [3.641, 9.546, 14.896], [7.335, 7.056, 18.569], [3.904, 7.19, 23.739], [3.906, 4.385, 23.685], [2.041, 4.201, 19.641], [9.026, 9.521, 19.575], [0.402, 9.631, 23.684], [3.905, 5.758, 22.213], [4.671, 0.434, 13.986], [1.064, 4.754, 14.288], [7.411, 1.943, 23.754], [3.907, 0.511, 22.225], [0.408, 4.386, 23.681], [1.762, 8.724, 15.48], [5.66, 9.598, 21.735], [2.157, 6.878, 21.915], [5.661, 3.094, 23.32], [2.159, 1.626, 21.931], [0.796, 7.54, 16.709], [5.656, 6.872, 21.923], [3.917, 3.084, 19.97], [2.154, 9.601, 21.729], [9.159, 4.35, 21.73], [2.16, 3.097, 23.316], [5.66, 1.622, 21.938], [3.98, 1.702, 18.601], [8.582, 6.383, 17.099], [9.157, 1.626, 21.934], [7.408, 0.509, 22.226], [3.901, 5.547, 20.048], [0.245, 9.817, 14.626], [5.424, 0.35, 18.013], [2.156, 8.342, 23.309], [3.904, 8.108, 19.314], [5.552, 4.448, 19.58], [0.406, 5.76, 22.208], [7.411, 4.384, 23.688], [9.151, 9.601, 21.733], [6.961, 10.498, 16.773], [0.107, 6.258, 18.024], [0.407, 7.19, 23.735], [4.757, 4.444, 15.57], [10.229, 0.896, 14.023], [5.394, 3.1, 17.944], [8.446, 1.065, 13.418], [6.678, 6.756, 15.403], [0.96, 1.475, 17.03], [10.064, 4.969, 13.416], [6.073, 8.439, 17.575], [3.766, 6.674, 18.234], [9.393, 7.563, 19.094], [8.808, 3.222, 17.177], [6.554, 2.767, 12.283], [10.042, 5.859, 11.832], [5.507, 5.894, 18.108], [7.537, 1.883, 16.435], [4.474, 7.04, 13.881], [9.299, 8.872, 12.201], [9.826, 1.737, 17.898], [5.898, 3.218, 16.136], [2.26, 5.553, 18.034], [3.522, 7.516, 16.588], [2.9, 4.672, 14.953]]}, "structure_after_r2SCAN": {"cell_angstrom": [10.5, 10.5, 29.0], "elements": "O O Si O Si O O O O O Si Si O O O O O O O Si O O Si O O O O O Si O O O O Si O Si O Si O O Si O O O Si O O O Si O Si Si Si Si Si O O O O O O O O O Si Si Si Si O Si O Si O O O Hf O O O O O O O Hf Hf O O O O O Hf Hf O O O O O O Hf Hf O O Hf O Hf O O Hf Hf O Hf Hf O O Hf O Hf O O Hf O O O O O O Hf O Hf O O Hf O O O Hf O Hf Hf O O Hf Hf O O Ti O O O Ti Ti O Ti O Ti O O O O O Hg O Ti O O Hg", "tags": "1110110010000111110001001100101010111010100110110100000000110000011111112122121211122221112122111121111112211221122212222121222211221112112221121111111111111111111111", "positions_angstrom": [[1.898, 3.585, 11.838], [10.163, 4.737, 9.522], [1.292, 0.666, 9.297], [2.556, 7.418, 8.715], [1.994, 1.948, 11.918], [8.901, 5.984, 14.452], [2.048, 0.667, 7.888], [3.734, 3.728, 5.955], [1.288, 9.62, 9.842], [0.396, 8.59, 7.671], [4.088, 7.032, 8.365], [5.14, 9.681, 6.836], [4.251, 5.845, 7.278], [1.864, 7.715, 13.467], [5.57, 10.349, 12.35], [4.322, 3.798, 10.903], [0.121, 7.307, 9.835], [8.933, 3.445, 12.987], [7.866, 5.01, 7.566], [4.957, 4.532, 6.639], [5.914, 10.472, 8.038], [10.333, 1.341, 9.025], [1.022, 4.642, 8.528], [4.654, 8.32, 7.575], [8.23, 10.434, 9.376], [5.992, 9.148, 10.02], [7.579, 8.41, 7.866], [7.849, 2.363, 8.305], [8.044, 2.274, 12.31], [9.134, 9.117, 5.794], [0.582, 1.339, 12.439], [1.551, 3.405, 7.617], [6.901, 4.04, 9.952], [1.189, 8.236, 9.019], [7.34, 4.331, 15.794], [9.608, 6.113, 10.258], [6.476, 7.786, 11.884], [7.139, 3.821, 8.385], [2.964, 5.986, 11.798], [9.204, 5.132, 5.423], [2.891, 4.584, 11.025], [6.347, 9.361, 5.76], [3.873, 10.435, 6.163], [2.268, 4.875, 9.544], [5.44, 9.0, 11.538], [7.524, 7.031, 5.679], [6.153, 5.394, 11.827], [2.15, 1.498, 10.364], [2.306, 0.413, 6.305], [3.892, 8.443, 11.662], [7.704, 5.474, 6.017], [7.001, 9.549, 8.861], [0.225, 5.644, 5.81], [2.143, 3.384, 6.075], [7.676, 8.526, 6.241], [5.615, 3.677, 7.856], [6.231, 4.824, 5.611], [2.024, 1.841, 5.571], [5.203, 6.64, 9.61], [8.611, 2.07, 10.822], [0.423, 7.21, 5.354], [0.58, 5.734, 7.404], [1.295, 9.807, 5.639], [1.266, 4.502, 5.246], [0.193, 8.676, 6.079], [6.459, 6.592, 10.769], [5.901, 3.928, 11.227], [8.75, 1.462, 9.351], [8.016, 6.49, 10.136], [7.72, 5.909, 15.569], [4.835, 1.782, 15.361], [3.256, 7.324, 12.704], [8.803, 6.947, 21.817], [7.39, 0.713, 19.963], [7.054, 9.7, 23.591], [5.306, 8.411, 23.211], [3.687, 0.473, 19.959], [1.808, 4.427, 21.628], [9.94, 4.44, 17.079], [3.557, 2.017, 23.65], [2.029, 2.298, 17.546], [1.297, 10.185, 16.691], [6.029, 9.777, 15.002], [8.81, 3.168, 23.216], [0.055, 0.583, 22.117], [5.311, 4.419, 21.631], [0.059, 2.017, 23.644], [3.166, 1.49, 12.89], [0.28, 5.741, 19.859], [10.135, 0.447, 19.928], [8.804, 8.412, 23.21], [9.027, 2.219, 19.78], [3.551, 9.701, 23.585], [7.055, 7.259, 23.638], [0.276, 3.033, 19.842], [0.06, 1.77, 15.22], [6.829, 5.715, 19.927], [6.853, 8.592, 19.814], [7.055, 5.828, 22.111], [5.01, 8.052, 15.46], [8.304, 9.881, 17.549], [7.811, 3.47, 18.67], [5.059, 9.526, 19.472], [3.453, 9.549, 14.779], [7.047, 7.112, 18.496], [3.552, 7.261, 23.637], [3.555, 4.456, 23.583], [1.701, 4.313, 19.586], [8.713, 9.574, 19.505], [0.051, 9.702, 23.582], [3.554, 5.83, 22.111], [4.511, 0.443, 13.948], [0.889, 4.687, 14.253], [7.059, 2.015, 23.652], [3.556, 0.583, 22.123], [0.057, 4.458, 23.579], [1.664, 8.597, 15.476], [5.309, 9.67, 21.633], [1.806, 6.95, 21.813], [5.31, 3.165, 23.218], [1.808, 1.697, 21.829], [0.479, 7.426, 16.432], [5.305, 6.943, 21.821], [3.55, 3.197, 19.761], [1.803, 9.673, 21.627], [8.808, 4.422, 21.628], [1.808, 3.169, 23.213], [5.308, 1.694, 21.836], [3.725, 1.769, 18.458], [8.275, 6.386, 17.019], [8.806, 1.698, 21.832], [7.057, 0.58, 22.124], [3.578, 5.664, 19.938], [-0.0, 9.517, 14.158], [5.192, 0.422, 17.939], [1.804, 8.413, 23.207], [3.636, 8.228, 19.178], [5.214, 4.534, 19.48], [0.054, 5.832, 22.106], [7.06, 4.456, 23.586], [8.799, 9.673, 21.631], [6.727, 10.562, 16.708], [-0.208, 6.278, 17.902], [0.056, 7.262, 23.633], [4.645, 4.471, 15.317], [10.071, 0.764, 13.818], [5.149, 3.194, 17.828], [8.325, 0.969, 13.223], [6.532, 6.852, 15.192], [0.636, 1.315, 16.915], [9.895, 4.896, 13.436], [5.845, 8.502, 17.415], [3.461, 6.735, 18.204], [9.089, 7.643, 18.939], [8.553, 3.272, 17.074], [6.478, 2.755, 12.202], [9.929, 6.068, 11.889], [5.175, 5.98, 17.974], [7.289, 1.939, 16.262], [4.313, 7.048, 13.848], [10.036, 7.974, 12.905], [9.548, 1.792, 17.751], [5.689, 3.224, 16.051], [1.946, 5.622, 17.932], [3.254, 7.568, 16.476], [2.775, 4.657, 14.83]]}, "run_times": ["melt and quench of 2 cells with the learned potential PET-MAD, 64 runs (166 atoms): 3,304 to 5,383 s each on 4 vCPUs (AMD EPYC, Intel Xeon).", "r²SCAN relaxation, 123 runs (166 atoms): 114 to 1,283 s each on 16 vCPUs (AMD EPYC, Intel Xeon).", "HSE06 single point, 4 runs (166 atoms): 434 to 530 s each on 16 vCPUs (AMD EPYC)."]}